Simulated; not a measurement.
{"material": "amorphous SiO₂/largely crystalline HfO₂ with an oxide layer of 75% Sc and 25% In", "family": "dipole layers between amorphous silica and largely crystalline hafnia", "design": {"dopant": "Sc", "codopant": "In", "share": 25}, "added_cations_1e14_per_cm2": {"In": 1.81, "Sc": 5.44}, "method": "Learned potentials made this structure. NEP89 quenched the two films, and PET-MAD relaxed them, and then, with every mass set to 25 u, melted the middle of the stack at 5000 K, held it at 3200 K for 4.5 ps, cooled it to 1400 K in 9 ps and then to 100 K, and relaxed it. r²SCAN at 500 eV (PAW, Γ point, dipole correction) then relaxed it for up to 12 steps, towards 0.12 eV/Å. Atoms tagged 0 stayed where the potentials put them, and those tagged 2 moved as one body. The undoped stacks' and crystalline oxides' values were calculated beforehand in the DFT code, with the same PAW files. A threshold shift is the vacuum step of a blank, which is the same stack with a layer of HfO₂, less this stack's.", "check_against_measurements": "This method missed its check: for six elements, differences between mean shifts were 0.32 V off, where 0.25 was allowed and predicting no change gives 0.44. That supports a large change's direction, and not its size. The other quantities are unchecked. No measured shift was compared for In. Measured with Sc alone, in other stacks: −0.05 V for a whole film of its oxide, with fixed charge taken out (Adachi et al., ECS Transactions 11(4), 157, 2007).", "limits": "There is no silicon channel, gate metal or fixed charge, and the layer was put at the interface by hand. The potentials have no explicit long-range electrostatics. PET-MAD's energies favour large dipoles more than r²SCAN's do, so it probably exaggerates differences between layers. The slab's free faces can set its gap. The melt's height is fixed by an assumed volume for each oxide, which the added thickness mostly repeats.", "note": "This is one small glass. Its step scatters from glass to glass by 0.6 to 1.2 V, depending on the layer, so only the mean of many is a prediction. A state's shares are as the DFT code divides it among the atoms, and another division would give other shares.", "zero_of_the_shifts": "The blank only adds HfO₂ to HfO₂, which should shift nothing, yet its vacuum step lies 0.26 ± 0.05 V from that of the stack with no layer, for an unknown cause. So the zero of these shifts is unsure by about that much, and those from the blank were mostly more negative than the measured ones. This layer's mean shift is negative from the blank and positive from the stack with no layer, so the calculation doesn't show which way it moves a threshold.", "threshold_shift_of_all_cells_V": {"mean": -0.006, "standard_error": 0.071, "cells": 124, "mean_from_the_stack_with_no_layer": 0.261}, "r2SCAN": {"vacuum_step_hafnia_less_silica_eV": -1.454, "slab_gap_eV": 3.683, "highest_filled_state_shares": {"O": 0.95, "Si": 0.0, "Hf": 0.05, "Sc": 0.0, "In": 0.0}, "lowest_empty_state_shares": {"O": 0.53, "Si": 0.02, "Hf": 0.12, "Sc": 0.14, "In": 0.19}, "threshold_shift_V": 0.283, "largest_force_left_eV_per_angstrom": 0.057, "dopants": {"In": {"effective_coordination_number": 4.63, "oxygen_bond_angstrom": 2.109, "share_of_its_oxygens_on_Si": 0.6, "share_of_its_oxygens_on_Hf": 0.5}, "Sc": {"effective_coordination_number": 5.14, "oxygen_bond_angstrom": 2.089, "share_of_its_oxygens_on_Si": 0.5, "share_of_its_oxygens_on_Hf": 0.55}}, "Si_O_Si_bridges": 40, "oxygens_on_one_Si": 16, "O_O_bonds": 0}, "structure_from_the_learned_potentials": {"cell_angstrom": [10.5, 10.5, 29.0], "elements": "O O O O O Si Si O O O O O O O Si O O Si O O O Si Si Si Si O O Si O O O Si O Si O O O O O O O Si O O O Si O Si O O Si Si O O Si O Si O O Si Si O O O Si O Si O O Si O Si Hf Hf Hf Hf Hf O O O O Hf O O Hf O Hf Hf Hf O O O O Hf O Hf O O O O O O O O O O O O O O O Hf Hf O Hf O Hf O O O Hf O Hf O O O O Hf O Hf O Hf Hf Hf O O O O O O O O O Hf O Sc O O Sc In O O Sc Sc O Sc O O In Sc O O O O", "tags": "11101111001111100001111010001011000001101101100001000001001011000110000121212121212221212211122211122221221121121221221211112211111121221221221111111111111111111111", "positions_angstrom": [[3.421, 6.101, 12.488], [2.35, 7.757, 10.56], [2.375, 4.566, 10.022], [6.349, 4.383, 5.818], [6.881, 9.111, 9.088], [3.339, 7.589, 11.837], [2.815, 3.172, 10.749], [2.668, 8.318, 13.145], [3.03, 7.819, 6.17], [0.044, 4.913, 8.548], [0.042, 0.285, 9.992], [8.049, 1.716, 14.653], [7.899, 0.316, 10.586], [6.059, 5.676, 11.974], [4.206, 2.008, 15.68], [4.617, 9.996, 6.338], [5.6, 1.878, 5.824], [1.66, 4.864, 8.604], [2.139, 3.711, 7.572], [4.822, 7.958, 11.335], [0.909, 5.118, 13.642], [6.172, 7.038, 11.139], [2.479, 8.949, 9.46], [7.954, 4.515, 6.082], [7.406, 5.794, 15.031], [3.749, 8.804, 8.519], [10.024, 2.492, 7.504], [2.183, 3.877, 5.951], [6.616, 2.554, 10.168], [4.959, 3.397, 7.897], [4.631, 0.532, 16.299], [9.166, 1.32, 13.525], [3.728, 3.622, 5.521], [8.817, 10.15, 6.218], [9.662, 0.844, 5.486], [1.021, 2.878, 5.356], [1.15, 9.013, 8.517], [5.124, 2.146, 14.358], [6.411, 6.636, 9.553], [2.187, 6.271, 8.009], [1.507, 2.25, 10.626], [1.328, 0.67, 10.898], [5.723, 0.973, 8.297], [9.306, 8.601, 9.963], [2.592, 10.334, 10.292], [6.803, 7.678, 8.369], [1.872, 5.429, 5.543], [10.202, 9.527, 9.0], [5.679, 7.827, 7.2], [1.215, 0.462, 12.477], [5.149, 3.364, 6.27], [10.038, 2.383, 5.876], [9.385, 9.998, 7.719], [8.171, 4.303, 7.697], [5.798, 0.552, 6.714], [4.076, 2.434, 10.056], [9.48, 3.697, 8.446], [8.848, 3.365, 5.336], [8.647, 2.024, 12.158], [4.233, 8.568, 7.005], [7.848, 9.224, 10.373], [9.09, 2.915, 9.813], [7.244, 10.468, 6.335], [8.555, 5.945, 5.565], [9.135, 7.288, 6.285], [3.15, 3.379, 12.321], [5.374, 2.35, 9.101], [8.223, 7.359, 7.644], [0.26, 7.228, 6.462], [1.817, 6.752, 6.498], [8.934, 8.699, 5.483], [8.071, 1.938, 10.631], [0.905, 1.45, 23.228], [4.814, 5.042, 19.505], [3.5, 3.2, 22.143], [10.306, 8.366, 19.466], [8.748, 6.7, 22.12], [3.635, 3.292, 20.034], [2.384, 4.949, 21.848], [8.93, 3.198, 20.073], [7.628, 4.951, 21.835], [7.56, 6.805, 18.315], [4.871, 3.204, 23.616], [7.313, 10.194, 23.653], [6.165, 1.448, 23.239], [8.926, 6.729, 19.979], [3.501, 6.702, 22.14], [4.415, 5.254, 16.252], [8.746, 10.2, 22.119], [2.057, 3.198, 23.664], [2.954, 1.458, 18.223], [3.37, 4.614, 14.604], [9.093, 8.286, 17.907], [6.165, 4.95, 23.236], [10.115, 3.2, 23.595], [0.91, 4.947, 23.23], [3.198, 5.005, 17.994], [7.543, 6.989, 16.156], [2.59, 2.145, 15.54], [4.91, 1.456, 21.658], [4.91, 8.45, 21.656], [7.314, 6.7, 23.651], [2.056, 6.7, 23.657], [4.117, 10.22, 19.94], [7.63, 8.449, 21.832], [10.157, 1.453, 21.638], [6.182, 6.616, 19.846], [0.858, 3.564, 18.857], [10.158, 8.454, 21.64], [6.578, 1.089, 18.73], [4.493, 3.208, 16.777], [6.167, 8.447, 23.235], [8.255, 8.636, 14.633], [7.313, 3.201, 23.653], [0.909, 8.451, 23.228], [3.614, 6.795, 19.915], [3.498, 10.203, 22.139], [4.869, 10.203, 23.611], [8.433, 4.56, 15.36], [2.055, 10.201, 23.66], [4.703, 1.642, 19.518], [0.772, 6.488, 18.995], [5.02, 8.37, 19.579], [8.79, 1.75, 17.417], [10.116, 6.701, 23.594], [4.869, 6.702, 23.616], [5.811, 5.599, 17.666], [8.026, 10.222, 18.13], [9.406, 10.166, 13.682], [2.863, 10.081, 17.385], [3.99, 8.463, 17.839], [10.119, 4.904, 19.541], [8.746, 3.201, 22.12], [2.178, 3.258, 17.506], [2.382, 1.452, 21.845], [10.158, 4.948, 21.642], [6.673, 8.755, 18.544], [2.384, 8.454, 21.847], [4.908, 4.955, 21.657], [1.499, 8.99, 18.519], [10.113, 10.206, 23.593], [7.629, 1.449, 21.842], [9.097, 10.035, 19.842], [7.734, 2.976, 18.629], [0.725, 3.868, 16.098], [10.066, 5.828, 14.773], [10.426, 2.174, 14.144], [6.614, 9.239, 13.923], [2.475, 7.054, 18.119], [6.344, 0.49, 14.926], [8.534, 4.854, 18.146], [7.342, 8.162, 11.496], [2.315, 6.522, 14.192], [9.43, 2.841, 15.834], [3.014, 6.721, 16.084], [1.747, 3.313, 14.042], [0.282, 7.65, 14.627], [6.012, 3.41, 19.481], [1.109, 9.558, 13.949], [4.714, 4.616, 12.991], [5.892, 5.324, 14.752], [1.885, 9.919, 15.78], [8.295, 6.599, 13.897], [7.853, 9.893, 16.148]]}, "structure_after_r2SCAN": {"cell_angstrom": [10.5, 10.5, 29.0], "elements": "O O O O O Si Si O O O O O O O Si O O Si O O O Si Si Si Si O O Si O O O Si O Si O O O O O O O Si O O O Si O Si O O Si Si O O Si O Si O O Si Si O O O Si O Si O O Si O Si Hf Hf Hf Hf Hf O O O O Hf O O Hf O Hf Hf Hf O O O O Hf O Hf O O O O O O O O O O O O O O O Hf Hf O Hf O Hf O O O Hf O Hf O O O O Hf O Hf O Hf Hf Hf O O O O O O O O O Hf O Sc O O Sc In O O Sc Sc O Sc O O In Sc O O O O", "tags": "11101111001111100001111010001011000001101101100001000001001011000110000121212121212221212211122211122221221121121221221211112211111121221221221111111111111111111111", "positions_angstrom": [[3.342, 6.367, 12.573], [2.324, 7.841, 10.566], [2.391, 4.637, 10.021], [6.349, 4.383, 5.818], [6.917, 9.131, 9.061], [3.302, 7.814, 11.856], [2.824, 3.278, 10.805], [2.622, 8.659, 13.088], [3.03, 7.819, 6.17], [0.044, 4.913, 8.548], [0.044, 0.356, 9.893], [7.86, 2.314, 14.622], [7.929, 0.373, 10.6], [5.975, 5.832, 12.057], [3.95, 2.769, 15.828], [4.617, 9.996, 6.338], [5.6, 1.878, 5.824], [1.66, 4.864, 8.604], [2.139, 3.711, 7.572], [4.791, 8.124, 11.335], [0.734, 5.543, 13.511], [6.114, 7.161, 11.168], [2.476, 9.005, 9.452], [7.954, 4.515, 6.082], [7.177, 6.489, 15.128], [3.749, 8.804, 8.519], [10.024, 2.492, 7.504], [2.183, 3.877, 5.951], [6.612, 2.584, 10.119], [4.959, 3.397, 7.897], [4.365, 1.267, 16.345], [9.02, 1.746, 13.604], [3.728, 3.622, 5.521], [8.817, 10.15, 6.218], [9.662, 0.844, 5.486], [1.021, 2.878, 5.356], [1.15, 9.013, 8.517], [4.901, 2.989, 14.512], [6.378, 6.7, 9.598], [2.187, 6.271, 8.009], [1.542, 2.331, 10.61], [1.284, 0.757, 10.841], [5.723, 0.973, 8.297], [9.31, 8.646, 10.008], [2.566, 10.399, 10.286], [6.803, 7.678, 8.369], [1.872, 5.429, 5.543], [10.202, 9.527, 9.0], [5.679, 7.827, 7.2], [1.0, 0.603, 12.402], [5.149, 3.364, 6.27], [10.038, 2.383, 5.876], [9.385, 9.998, 7.719], [8.171, 4.303, 7.697], [5.798, 0.552, 6.714], [4.101, 2.524, 10.138], [9.48, 3.697, 8.446], [8.848, 3.365, 5.336], [8.498, 2.21, 12.158], [4.233, 8.568, 7.005], [7.843, 9.285, 10.372], [9.104, 2.938, 9.818], [7.244, 10.468, 6.335], [8.555, 5.945, 5.565], [9.135, 7.288, 6.285], [3.053, 3.612, 12.387], [5.348, 2.359, 9.107], [8.223, 7.359, 7.644], [0.26, 7.228, 6.462], [1.817, 6.752, 6.498], [8.934, 8.699, 5.483], [8.046, 1.998, 10.616], [0.504, 2.356, 23.243], [4.439, 5.893, 19.552], [3.099, 4.107, 22.158], [9.934, 9.257, 19.462], [8.347, 7.606, 22.135], [3.23, 4.176, 20.032], [1.982, 5.855, 21.863], [8.503, 4.115, 20.061], [7.227, 5.857, 21.85], [7.186, 7.691, 18.377], [4.469, 4.111, 23.632], [6.912, 11.101, 23.668], [5.764, 2.355, 23.254], [8.552, 7.632, 20.001], [3.1, 7.608, 22.155], [4.196, 5.961, 16.301], [8.345, 11.106, 22.134], [1.656, 4.104, 23.679], [2.561, 2.278, 18.269], [3.133, 5.111, 14.75], [8.716, 9.166, 17.91], [5.764, 5.856, 23.252], [9.714, 4.106, 23.61], [0.508, 5.854, 23.245], [2.862, 5.82, 17.988], [7.147, 7.736, 16.21], [2.334, 2.8, 15.671], [4.509, 2.363, 21.673], [4.509, 9.357, 21.671], [6.913, 7.606, 23.666], [1.654, 7.607, 23.672], [3.748, 11.103, 19.96], [7.228, 9.356, 21.847], [9.756, 2.36, 21.653], [5.784, 7.51, 19.866], [0.45, 4.451, 18.809], [9.757, 9.36, 21.655], [6.18, 2.006, 18.73], [4.248, 3.916, 16.969], [5.765, 9.354, 23.25], [7.853, 9.326, 14.767], [6.912, 4.108, 23.668], [0.508, 9.357, 23.243], [3.215, 7.656, 19.914], [3.097, 11.11, 22.154], [4.468, 11.11, 23.626], [8.178, 5.228, 15.43], [1.653, 11.107, 23.676], [4.329, 2.527, 19.535], [0.402, 7.37, 18.984], [4.61, 9.249, 19.602], [8.382, 2.616, 17.45], [9.715, 7.608, 23.609], [4.468, 7.608, 23.631], [5.541, 6.29, 17.763], [7.609, 11.126, 18.174], [9.246, 10.626, 13.921], [2.5, 10.904, 17.38], [3.602, 9.29, 17.848], [9.743, 5.796, 19.548], [8.345, 4.107, 22.135], [1.835, 4.071, 17.553], [1.981, 2.359, 21.86], [9.756, 5.855, 21.657], [6.281, 9.645, 18.603], [1.983, 9.36, 21.862], [4.507, 5.861, 21.672], [1.117, 9.864, 18.508], [9.712, 11.112, 23.608], [7.228, 2.356, 21.857], [8.707, 10.915, 19.851], [7.304, 3.946, 18.608], [0.415, 4.561, 16.025], [9.875, 6.287, 14.618], [10.261, 2.656, 14.161], [6.35, 9.993, 13.867], [2.122, 7.858, 18.063], [6.047, 1.234, 14.919], [8.2, 5.788, 18.167], [7.288, 8.281, 11.52], [2.161, 6.942, 14.194], [9.152, 3.464, 15.817], [2.89, 7.434, 16.037], [1.54, 3.804, 14.034], [0.333, 7.966, 14.679], [5.664, 4.269, 19.649], [0.994, 9.862, 13.967], [4.6, 4.898, 13.159], [5.673, 5.988, 14.827], [1.602, 10.542, 15.762], [8.084, 7.307, 14.024], [7.394, 10.656, 16.214]]}, "run_times": ["melt and quench of 2 cells with the learned potential PET-MAD, 64 runs (164 atoms): 2,433 to 5,319 s each on 4 vCPUs (AMD EPYC, Intel Xeon).", "r²SCAN relaxation, 126 runs (164 atoms): 102 to 1,076 s each on 16 vCPUs (AMD EPYC, Intel Xeon).", "HSE06 single point, 4 runs (164 atoms): 652 to 1,494 s each on 16 vCPUs (AMD EPYC, Intel Xeon)."]}